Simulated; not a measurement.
{"formula": "SnO2", "space_group": "P4_2/mnm", "property": "a dopant's or impurity's charge states, levels and formation energy", "of": {"defect": "Ag on Sn's site"}, "series": ["Guests on Sn's site in SnO2 (P4_2/mnm)", "Ag on Sn's site in different crystals"], "results": {"r²SCAN": {"method": {"name": "r²SCAN supercell at one k-point, searched from several starting structures in PBEsol, corrected for its size, and set against HSE06's band edges, with the energies of the states that are stable or nearly so from a larger supercell of 144 atoms", "program": "VASP 6.6.1 for the supercells and the alignment of the band edges, and our DFT code for the host's permittivities, gap in HSE06 and competing phases, with our own scripts for the search, the relaxations and the size correction", "known_error": "As it's run here, against 33 measured levels of 4d and 5d metals on a site (21 in Si or Ge), this method was 0.18 eV off on average, or 14% of the gap (35% at worst), and mostly too high, where guessing mid-gap is 26% off. Any that it didn't find in the gap (5) count as at its edge. That passed our mark. The tests of the method as it's run here weren't blind: the calculation, and our rules for which values count, were refined after results on those cases had been seen, though nothing was fitted to them. Formation energies were checked only for 8 interstitial 3d metals in Si, and were 0.43 eV (16%) from measured ones on average, and mostly too low.", "formation_energies": "They are VASP's, all raised by 0.03 eV, which is our DFT code's difference from it on single points at a charge of 0, each with its own elements. That is because VASP's PAW files here are lighter."}, "values": {"host_band_gap_in_HSE06_eV": 2.85, "stable_charges": [1, 0, -1], "transition_levels": [{"charges": "+1/0", "above_valence_band_eV": 1.21, "below_conduction_band_eV": 1.65}, {"charges": "0/-1", "above_valence_band_eV": 1.82, "below_conduction_band_eV": 1.04}], "formation_energy_with_fermi_level_at_valence_band_top_eV": {"+1": 2.56, "0": 3.76, "-1": 5.58, "-2": 8.8}, "formation_energy_with_fermi_level_in_mid_gap_eV": 3.76, "growth_for_these_energies": {"favours_the_defect": "most", "chemical_potentials_from_elements_at_0_K_eV": {"Ag": 0.0, "Sn": -3.41}, "in_equilibrium_with": ["elemental Ag", "O₂ gas at 1000 K and 1 bar"]}, "unpaired_electrons": {"+1": 0, "0": 1, "-1": 2}}, "bader_charges": {"method": "Bader's partition of r²SCAN's density in our DFT code, on VASP's structures and spins, in units of e. They are usually much smaller than formal charges.", "by_the_cell's_charge": {"+1": {"guest": 1.63, "atom_that_it_replaces": 2.63, "nearest_neighbours": [{"element": "O", "count": 6, "mean_charge": -1.08, "in_the_perfect_crystal": -1.31}]}, "0": {"guest": 1.5, "atom_that_it_replaces": 2.63, "nearest_neighbours": [{"element": "O", "count": 6, "mean_charge": -1.14, "in_the_perfect_crystal": -1.31}]}, "−1": {"guest": 1.36, "atom_that_it_replaces": 2.63, "nearest_neighbours": [{"element": "O", "count": 6, "mean_charge": -1.21, "in_the_perfect_crystal": -1.31}]}}}, "second_code": {"method": "Our DFT code repeated the stable states in r²SCAN as single points on VASP's structures and spins, with its own PAW files and its own energies of the elements. It then searched each for a lower electronic state, with the spin free and the atoms held. The structures, the band edges, any change in a larger supercell and any hydrogen-like estimate are taken from the first calculation, so those aren't checked.", "levels_above_valence_band": {"(+1/0)": {"VASP_eV": 1.21, "dft_eV": 1.23, "difference_as_percent_of_the_gap": 0.7}, "(0/−1)": {"VASP_eV": 1.82, "dft_eV": 1.8, "difference_as_percent_of_the_gap": -0.7}}, "formation_energy_from_the_elements_in_mid_gap": {"VASP_eV": 7.14, "dft_eV": 7.17, "difference_as_percent": 0.4}, "search_by_charge": {"+1": "It found no state more than 0.05 eV lower.", "0": "It found no state more than 0.05 eV lower.", "−1": "It found no state more than 0.05 eV lower."}}, "g0w0": {"method": "Our DFT code ran G₀W₀ from r²SCAN, without spin–orbit coupling, on the host's own cell, with a k-mesh of 5×3×3, and on the defect's closed shells, with the supercell's 72 sites and one k-point. A closed shell's quasiparticle gives the level with the atoms held, and our own code corrects that for the cell's size, taking its charge as a point. VASP's energy of the relaxation that follows is added where an electron leaves, and subtracted where one arrives. A level that takes several electrons at once is the mean of its steps. These levels weren't converged in the cell's size or checked against measurements, and a d or f level can depend strongly on the functional from which G₀W₀ starts.", "host's_gap_eV": 3.28, "levels": {"(+1/0)": {"r²SCAN's_level_as_percent_of_HSE06's_gap": 42, "no_value_in_G₀W₀": "A run gave no result."}}}}, "HSE06": {"method": {"name": "HSE06 supercell at one k-point, with the atoms relaxed from where r²SCAN left them after a search in PBEsol, and corrected for its size, with r²SCAN's changes of energy in a larger supercell of 144 atoms", "program": "Our DFT code, after the semilocal runs in VASP 6.6.1, with our own scripts for the search, the relaxations and the size correction", "known_error": "As it's run here, against 33 measured levels of 4d and 5d metals on a site (21 in Si or Ge), this method was 0.12 eV off on average, or 10% of the gap (32% at worst), and mostly too high, where guessing mid-gap is 26% off. Any that it didn't find in the gap (6) count as at its edge. That passed our mark. The tests of the method as it's run here weren't blind: the calculation, and our rules for which values count, were refined after results on those cases had been seen, though nothing was fitted to them."}, "values": {"host_band_gap_eV": 2.86, "stable_charges": [1, 0, -1, -2], "transition_levels": [{"charges": "+1/0", "above_valence_band_eV": 0.88, "below_conduction_band_eV": 1.98}, {"charges": "0/-1", "above_valence_band_eV": 1.41, "below_conduction_band_eV": 1.46}, {"charges": "-1/-2", "above_valence_band_eV": 2.79, "below_conduction_band_eV": 0.07}], "capture_of_a_carrier": {"charge_before": 0, "captures": "electron", "zero_phonon_line_eV": 1.46, "relaxation_energy_eV": 0.91, "mean_phonon_energy_meV": 75, "huang_rhys_factor": 12.0, "classical_barrier_to_nonradiative_capture_eV": 0.08, "emission_peak_if_radiative_eV": null, "emission_width_at_300_K_eV": null}}}, "DD-RSH-CAM": {"method": {"name": "DD-RSH-CAM supercell at one k-point, with the atoms relaxed from where r²SCAN left them after a search in PBEsol, and corrected for its size, with r²SCAN's changes of energy in a larger supercell of 144 atoms", "program": "Our DFT code, after the semilocal runs in VASP 6.6.1, with our own scripts for the search, the relaxations and the size correction", "known_error": "As it's run here, against 31 measured levels of 4d and 5d metals on a site (21 in Si or Ge), this method was 0.17 eV off on average, or 13% of the gap (32% at worst), and mostly too high, where guessing mid-gap is 25% off. Any that it didn't find in the gap (6) count as at its edge. That passed our mark. It gave no value for 2 more. The tests of the method as it's run here weren't blind: the calculation, and our rules for which values count, were refined after results on those cases had been seen, though nothing was fitted to them."}, "values": {"host_band_gap_eV": 4.14, "stable_charges": [1, 0, -1, -2], "transition_levels": [{"charges": "+1/0", "above_valence_band_eV": 1.46, "below_conduction_band_eV": 2.68}, {"charges": "0/-1", "above_valence_band_eV": 1.85, "below_conduction_band_eV": 2.29}, {"charges": "-1/-2", "above_valence_band_eV": 3.46, "below_conduction_band_eV": 0.69}], "capture_of_a_carrier": {"charge_before": 0, "captures": "electron", "zero_phonon_line_eV": 2.29, "relaxation_energy_eV": 1.02, "mean_phonon_energy_meV": 76, "huang_rhys_factor": 13.4, "classical_barrier_to_nonradiative_capture_eV": 0.39, "emission_peak_if_radiative_eV": 1.27, "emission_width_at_300_K_eV": 0.69}}}}, "agreement": "The functionals r²SCAN, HSE06 and DD-RSH-CAM agree that this defect can turn positive (a donor level) or negative (an acceptor level), but not on its charges: in r²SCAN it is stable at a charge of +1, 0 and −1; in HSE06 and DD-RSH-CAM at +1, 0, −1 and −2. A level counts here however deep it is, and needn't dope the crystal. Of the levels that can be compared, (0/−1) differs most: r²SCAN, HSE06 and DD-RSH-CAM put it 64%, 49% and 45% of the way up their gaps, and differ by 19% of the gap. These results aren't independent: the hybrids start from r²SCAN's structures and spins, or from each other's, and try no other charge, and r²SCAN takes HSE06's band edges.", "formation_energy_from_the_elements_in_mid_gap": {"about": "The guest comes from its element at 0 K, and any atom that it replaces returns to its own, so no compound limits their chemical potentials. The Fermi level is in the middle of HSE06's gap, and each method has its own lowest charge there. The elements have r²SCAN's structures and magnetic orders in each method, but for weak moments and moves worth under 0.05 eV, and any change that r²SCAN found in a larger supercell is added in each. Unless it's noted otherwise, the r²SCAN and rev-vdW-DF2 values are VASP's, shifted by our DFT code's difference from it on single points in r²SCAN. The HSE06 value comes from the same code and supercells as its levels, with no dispersion forces. The rev-vdW-DF2 value comes from single points in VASP on r²SCAN's structures and spins, at each charge within 0.5 eV of the lowest in r²SCAN. HSE06's and rev-vdW-DF2's formation energies haven't been checked against measurements. The charge in mid-gap is 0 in r²SCAN, −1 in HSE06, 0 in rev-vdW-DF2.", "r²SCAN": {"program": "VASP, shifted towards our DFT code", "charge": 0, "energy_eV": 7.17}, "HSE06": {"program": "our DFT code", "charge": -1, "energy_eV": 7.83, "by_charge_with_fermi_level_at_valence_band_top_eV": {"+1": 6.97, "0": 7.85, "−1": 9.26, "−2": 12.05}}, "rev-vdW-DF2": {"program": "VASP, shifted towards our DFT code", "charge": 0, "energy_eV": 6.68}, "agreement": {"on_the_sign": "they agree", "spread_eV": 1.15, "spread_as_percent_of_the_mean_size": 16}}, "explaining_quantities": {"about": "These are for the first supercell, and the charges that came out stable, except those whose energy is only an estimate. Each functional relaxes from the last one's structure, and stops once it's predicted to gain under 8 meV more (16 in r²SCAN, after its first step), so distances may be a few hundredths of an Å off its own minimum, or still the last one's. One k-point can split bonds that should be equal, by as much as 6% for a soft centre in a narrow gap, and so a splitting of that size doesn't show a real distortion. A guest's move off its site may be false too. Orbitals are Kohn–Sham ones at the supercell's one k-point, which misses the band edges, and count from that functional's own valence-band top with no correction for the cell's charge, so they aren't transition levels. The nearest atoms needn't all be bonded.", "host_band_edges_on_r²SCAN's_structure_with_the_mean_potentials_aligned": {"r²SCAN": {"valence_band_top_eV": 0.0, "conduction_band_bottom_eV": 1.8}, "HSE06": {"valence_band_top_eV": -0.92, "conduction_band_bottom_eV": 1.93}}, "host_static_permittivity_in_r²SCAN_principal_values": [9.6, 12.0, 12.0], "r²SCAN": {"moments_and_shares": "within VASP's atomic spheres", "nearest_atoms_of_the_replaced_atom_Å": {"O": [2.06, 2.06, 2.07, 2.07, 2.07, 2.07]}, "by_charge": {"+1": {"no_atom_moved_in_this_functional": true, "nearest_atoms_Å": {"O": [2.01, 2.01, 2.02, 2.02, 2.02, 2.02]}, "guest_off_its_site_Å": 0.0, "largest_move_of_a_host_atom_Å": 0.06, "the_cell's_moment_μB": 0, "highest_filled_orbital": {"eV": -0.16, "percent_on_the_guest": 0}, "lowest_empty_orbital": {"eV": 0.65, "percent_on_the_guest": 35}}, "0": {"no_atom_moved_in_this_functional": true, "nearest_atoms_Å": {"O": [2.03, 2.03, 2.03, 2.03, 2.15, 2.15]}, "guest_off_its_site_Å": 0.0, "largest_move_of_a_host_atom_Å": 0.09, "the_cell's_moment_μB": 1, "moment_on_the_guest_μB": 0.34, "highest_filled_orbital": {"eV": 0.38, "percent_on_the_guest": 34}, "lowest_empty_orbital": {"eV": 0.94, "percent_on_the_guest": 38}}, "-1": {"nearest_atoms_Å": {"O": [2.11, 2.11, 2.15, 2.15, 2.15, 2.15]}, "guest_off_its_site_Å": 0.0, "largest_move_of_a_host_atom_Å": 0.08, "the_cell's_moment_μB": 2, "moment_on_the_guest_μB": 0.82, "highest_filled_orbital": {"eV": 0.72, "percent_on_the_guest": 36}, "lowest_empty_orbital": {"eV": 1.82, "percent_on_the_guest": 46}}}}, "HSE06": {"moments_and_shares": "Hirshfeld's and Voronoi's, in our DFT code", "nearest_atoms_of_the_replaced_atom_Å": {"O": [2.06, 2.06, 2.06, 2.06, 2.06, 2.06]}, "by_charge": {"+1": {"nearest_atoms_Å": {"O": [2.01, 2.01, 2.01, 2.01, 2.01, 2.01]}, "guest_off_its_site_Å": 0.0, "largest_move_of_a_host_atom_Å": 0.06, "the_cell's_moment_μB": 0, "highest_filled_orbital": {"eV": -0.16, "percent_on_the_guest": 0}, "lowest_empty_orbital": {"eV": 1.84, "percent_on_the_guest": 31}}, "0": {"nearest_atoms_Å": {"O": [2.02, 2.02, 2.03, 2.03, 2.16, 2.16]}, "guest_off_its_site_Å": 0.0, "largest_move_of_a_host_atom_Å": 0.1, "the_cell's_moment_μB": 1, "moment_on_the_guest_μB": 0.34, "highest_filled_orbital": {"eV": 0.37, "percent_on_the_guest": 25}, "lowest_empty_orbital": {"eV": 2.12, "percent_on_the_guest": 36}}, "-1": {"nearest_atoms_Å": {"O": [2.12, 2.12, 2.14, 2.14, 2.14, 2.14]}, "guest_off_its_site_Å": 0.0, "largest_move_of_a_host_atom_Å": 0.08, "the_cell's_moment_μB": 2, "moment_on_the_guest_μB": 0.87, "highest_filled_orbital": {"eV": 0.61, "percent_on_the_guest": 27}, "lowest_empty_orbital": {"eV": 2.96, "percent_on_the_guest": 42}}, "-2": {"nearest_atoms_Å": {"O": [2.12, 2.12, 2.21, 2.21, 2.31, 2.31]}, "guest_off_its_site_Å": 0.0, "largest_move_of_a_host_atom_Å": 0.25, "the_cell's_moment_μB": 1, "moment_on_the_guest_μB": 0.58, "highest_filled_orbital": {"eV": 1.64, "percent_on_the_guest": 39}, "lowest_empty_orbital": {"eV": 3.7, "percent_on_the_guest": 47}}}}, "DD-RSH-CAM": {"moments_and_shares": "Hirshfeld's and Voronoi's, in our DFT code", "nearest_atoms_of_the_replaced_atom_Å": {"O": [2.06, 2.06, 2.06, 2.06, 2.07, 2.07]}, "by_charge": {"+1": {"nearest_atoms_Å": {"O": [2.0, 2.0, 2.0, 2.0, 2.0, 2.0]}, "guest_off_its_site_Å": 0.0, "largest_move_of_a_host_atom_Å": 0.06, "the_cell's_moment_μB": 0, "highest_filled_orbital": {"eV": -0.17, "percent_on_the_guest": 0}, "lowest_empty_orbital": {"eV": 3.21, "percent_on_the_guest": 31}}, "0": {"nearest_atoms_Å": {"O": [2.01, 2.01, 2.03, 2.03, 2.17, 2.17]}, "guest_off_its_site_Å": 0.0, "largest_move_of_a_host_atom_Å": 0.11, "the_cell's_moment_μB": 1, "moment_on_the_guest_μB": 0.33, "highest_filled_orbital": {"eV": 0.29, "percent_on_the_guest": 20}, "lowest_empty_orbital": {"eV": 3.48, "percent_on_the_guest": 37}}, "-1": {"nearest_atoms_Å": {"O": [2.12, 2.12, 2.14, 2.14, 2.14, 2.14]}, "guest_off_its_site_Å": 0.0, "largest_move_of_a_host_atom_Å": 0.08, "the_cell's_moment_μB": 2, "moment_on_the_guest_μB": 0.91, "highest_filled_orbital": {"eV": 0.39, "percent_on_the_guest": 19}, "lowest_empty_orbital": {"eV": 4.51, "percent_on_the_guest": 43}}, "-2": {"nearest_atoms_Å": {"O": [2.13, 2.13, 2.22, 2.22, 2.32, 2.32]}, "guest_off_its_site_Å": 0.0, "largest_move_of_a_host_atom_Å": 0.26, "the_cell's_moment_μB": 1, "moment_on_the_guest_μB": 0.64, "highest_filled_orbital": {"eV": 1.51, "percent_on_the_guest": 32}, "lowest_empty_orbital": {"eV": 5.29, "percent_on_the_guest": 21}}}}}, "structure": {"host": {"relaxed_in": "r²SCAN", "relaxed_by": "our DFT code", "cell": {"a": 4.759, "c": 3.201}, "sites": [["Sn", "2a", 0, 0, 0], ["O", "4f", 0.3059, 0.3059, 0]], "starting_structure": "a measured one from the Crystallography Open Database"}, "defect_in_r²SCAN": {"supercell_vectors_Å": [[9.519, 0.0, 0.0], [0.0, 9.519, 0.0], [0.0, 0.0, 9.603]], "the_16_nearest_atoms_from_the_guest_by_charge_Å": {"+1": [["O", -1.42, -1.43, 0.0], ["O", 0.91, -0.89, -1.56], ["O", -0.91, 0.89, 1.56], ["O", -0.91, 0.9, -1.56], ["O", 1.42, 1.43, 0.0], ["O", 0.91, -0.89, 1.57], ["Sn", 0.0, 0.0, -3.21], ["Sn", 0.0, 0.0, 3.21], ["O", 1.46, -3.3, 0.0], ["O", -1.46, 3.31, 0.0], ["O", 3.31, -1.46, 0.0], ["O", -3.31, 1.46, 0.0], ["Sn", -2.37, -2.37, 1.62], ["Sn", 2.37, 2.37, -1.61], ["Sn", -2.37, -2.37, -1.62], ["Sn", 2.37, 2.37, 1.62]], "0": [["O", 1.44, 1.43, 0.0], ["O", 0.89, -0.9, 1.58], ["O", -0.9, 0.9, -1.58], ["O", -1.44, -1.43, 0.0], ["O", -0.95, 0.96, 1.68], ["O", 0.95, -0.96, -1.68], ["Sn", -0.02, 0.01, 3.2], ["Sn", 0.01, -0.02, -3.2], ["O", -3.31, 1.46, 0.01], ["O", 3.31, -1.46, -0.01], ["O", -1.47, 3.31, 0.01], ["O", 1.46, -3.32, -0.01], ["Sn", 2.37, -2.37, 1.58], ["Sn", -2.37, 2.37, -1.58], ["Sn", 2.36, 2.37, 1.61], ["Sn", 2.36, 2.36, -1.61]], "-1": [["O", 1.49, 1.5, 0.0], ["O", -1.49, -1.5, 0.0], ["O", 0.95, -0.94, 1.68], ["O", 0.95, -0.94, -1.68], ["O", -0.95, 0.94, 1.68], ["O", -0.95, 0.95, -1.68], ["Sn", 0.0, 0.0, 3.2], ["Sn", 0.0, 0.0, -3.2], ["O", 1.46, -3.31, 0.0], ["O", -1.46, 3.32, 0.0], ["O", 3.32, -1.46, 0.0], ["O", -3.32, 1.47, 0.0], ["Sn", 2.37, 2.37, -1.6], ["Sn", -2.37, -2.37, -1.6], ["Sn", 2.37, 2.37, 1.6], ["Sn", -2.37, -2.37, 1.6]]}}}, "notes": {"on all the methods": ["Charges from +1 to −3 were calculated, in a supercell of 72 atoms whose images lie 9.5 Å apart. There, at one mean-value k-point, away from Γ, VASP relaxed 34 defect structures with PBEsol, and then, with r²SCAN, the best at each charge that the defect held. A relaxation stops, often at its first step in the second functional, once it is predicted to gain under 4 meV more in the first or 8 meV in the second (16 after its first step), and that gain is counted. One that runs out of steps may have up to 50 meV left. The size correction (after Kumagai and Oba) uses a static permittivity of 9.6 to 12.0 by axis. Of the structures in PBEsol, 16 began from random distortions, at charges of +1, 0, −1 and −2. Where PBEsol left other forms near the best there, the lowest few were relaxed in r²SCAN too. That stage found no clearly lower state that is counted.", "Only the nearest neighbours are listed, so longer bonds may be left out.", "Every value leaves out spin–orbit coupling, which in r²SCAN hardly changes the host's gap.", "The host was relaxed with its symmetry kept. On a coarser k-mesh that both codes took, VASP's gap with the supercell's PAW files differs from our DFT code's in HSE06 by −0.016 eV (−0.5%), and in DD-RSH-CAM by −0.038 eV (−0.9%).", "DD-RSH-CAM's share of exact exchange comes from the electronic permittivity in r²SCAN, and wasn't made self-consistent. Fitted to the screening in the random-phase approximation on r²SCAN's bands, its inverse range is 1.46 Å⁻¹.", "The search can still miss a lower structure. In 91 settled defects of a random sample, twelve further random starting structures at each charge that they held lowered the least energy at some Fermi level by over 0.1 eV in 11, in r²SCAN's first supercell. The median of those falls was 0.4 eV (17% of the gap), and the largest 1.9 eV. Counting unstable charges too, 27 of 424 states fell by over 0.1 eV. This record's values include no such further random structures.", "To scale any error here, 0.1 eV is 3.5% of this crystal's gap in HSE06. The tests and other runs of ours that the methods' notes cite mostly used earlier builds of the programs."], "on r²SCAN": ["Aligned by the mean electrostatic potential, HSE06's valence-band top lies 0.92 eV below r²SCAN's, and its conduction-band bottom 0.13 eV above r²SCAN's, whose gap is 1.80 eV with the supercell's settings. Unless it is said below, a deep level stays put while those edges move, so its depth changes by that edge's shift.", "With r²SCAN, VASP also relaxed the states that are stable or nearly so in a larger supercell, of 144 atoms whose images lie 13.5 Å apart, and corrected them likewise. That changed their energies by +0.06 eV at +1, +0.03 eV at 0, +0.02 eV at −1 and +0.11 eV at −2. The results include those changes, while the structures and the relaxation that follows a capture are the first cell's. Any other charge takes the change of the nearest one that was repeated. Counting from the valence-band top, the first cell alone gave (+1/0) at 1.24 eV; (0/−1) at 1.82 eV.", "At a charge of −1, with two unpaired electrons and 43% of the atoms' spin on one Ag, it has 6 O at 2.11 to 2.15 Å, where Sn had 6 O at 2.06 Å. At a charge of 0, with one unpaired electron and 80% of the atoms' spin on one Ag and two O, it has 6 O at 2.03 to 2.15 Å, where Sn had 6 O at 2.06 Å. At a charge of +1, it has 6 O at 2.02 Å, where Sn had 6 O at 2.06 Å.", "At a charge of +1 the defect can capture an electron from the conduction-band bottom, which frees 1.65 eV. Its luminescence isn't settled, since the run at a charge of 0 with the atoms held didn't finish.", "Where Ag has a partly filled d or f shell, its levels are less sure, since r²SCAN misplaces such a shell.", "With the Fermi level at the valence-band top, the formation energy is 12.98 eV at a charge of −3. By these runs that charge is never stable, and in a larger cell the defect may not keep it.", "O₂ is taken as no richer than at 1000 K and 1 bar, and all else is at 0 K.", "HSE06 often makes so wide a gap too narrow, by a few tenths of an eV or, in the widest, by over 2 eV, so levels may lie further from one edge or both than is given, and one just inside the true gap may be missed. The edges' error also passes into the formation energies of charged states, and of those with a shallow or localised carrier.", "The chemical potentials rest on energies at 0 K in r²SCAN, by our DFT code, of the elements, the host and any competing phases, each relaxed within its symmetry and searched for lower magnetic states in small cells. Those phases were picked from lists of known and predicted crystals by earlier calculations and learned potentials' estimates, so one may have been missed. Unmeasured cells that seem to be only the host with a little of the guest weren't counted."], "on HSE06": ["Our DFT code then relaxed the perfect cell and five of the defect's structures in HSE06, on the same lattice. The perfect cell's atoms hardly moved. The valence-band top and the gap of 2.86 eV are HSE06's by our DFT code for the crystal's own cell, whose atoms were relaxed likewise, but on a k-mesh and with its symmetry kept. That widened the gap by 0.01 eV.", "At each structure's end our DFT code searched for a lower electronic state, with the net spin free. The atoms were held in that search, so it can miss a state that is lower only once they have moved. For the states that count it found none more than 0.03 eV lower.", "With r²SCAN, VASP also relaxed the states that are stable or nearly so in a larger supercell, of 144 atoms whose images lie 13.5 Å apart, and corrected them likewise. That changed their energies by +0.06 eV at +1, +0.03 eV at 0, +0.02 eV at −1 and +0.11 eV at −2. HSE06 wasn't run in that cell, and its energies at those charges are given the same changes. Any other charge takes the change of the nearest one that was repeated.", "As the Fermi level rises through the gap, the defect's charge goes from +1 to 0, then −1, then −2. (+1/0) lies 0.88 eV above the valence-band top and 1.98 eV below the conduction-band bottom. (0/−1) lies 1.41 eV above the valence-band top and 1.46 eV below the conduction-band bottom. (−1/−2) lies 2.79 eV above the valence-band top and 0.07 eV below the conduction-band bottom.", "Counting from the valence-band top, the study from r²SCAN's energies, in HSE06's gap of 2.85 eV on r²SCAN's structure, has (+1/0) at 1.20 eV; (0/−1) at 1.82 eV.", "At a charge of −2, with one unpaired electron and 58% of the atoms' spin on one Ag, it has 6 O at 2.12 to 2.31 Å, where Sn had 6 O at 2.06 Å. At a charge of −1, with two unpaired electrons and 43% of the atoms' spin on one Ag, it has 6 O at 2.12 to 2.14 Å, where Sn had 6 O at 2.06 Å. At a charge of 0, with one unpaired electron and 78% of the atoms' spin on one Ag and two O, it has 6 O at 2.02 to 2.16 Å, where Sn had 6 O at 2.06 Å. At a charge of +1, it has 6 O at 2.01 Å, where Sn had 6 O at 2.06 Å.", "The defect's own relaxation in HSE06 gained 0.01 eV at +1, 0.01 eV at 0, 0.00 eV at −1, 0.01 eV at −2 and 0.14 eV at −3.", "At a charge of 0 the defect can capture an electron from the conduction-band bottom, which frees 1.46 eV. The atoms then move, by 1.3 amu^½ Å in mass-weighted distance, and give 0.91 eV to phonons, so the emission peaks at 0.55 eV. Of that relaxation, 0.32 eV is the correction for the cell's size, mostly for the ions' polarisation beyond it. The motion and its forces are only those within the cell. By the forces that set off that motion, the phonons' mean energy is 75 meV, and so the Huang–Rhys factor is 12. That makes the band 0.61 eV wide at half its height in the cold, and 0.65 eV at 300 K. The two states' parabolas cross 0.08 eV up, which is the classical barrier to capture without light. Any error in HSE06's gap passes into these energies. Stiff modes rule the phonons' mean energy, so the Huang–Rhys factor is a lower bound. This isn't the light of a transition within Ag's own d or f shells, which wasn't calculated. By these energies so much of what the capture frees goes to phonons that it would hardly give light, so its peak and width are only for information. This hybrid's light, as it's calculated here, wasn't checked against measurement.", "Where Ag has a partly filled d or f shell, its levels are less sure, since its starting structures and spins come from semilocal functionals, and a hybrid too can misplace such a shell. That near the conduction-band bottom, and at so high a charge, (−1/−2) may not lie in the gap at all, given the error of the correction for the cell's size.", "HSE06 often makes so wide a gap too narrow, by a few tenths of an eV or, in the widest, by over 2 eV, so levels may lie further from one edge or both than is given, and one just inside the true gap may be missed."], "on DD-RSH-CAM": ["Our DFT code then relaxed the perfect cell and five of the defect's structures in DD-RSH-CAM, on the same lattice. The perfect cell's atoms moved by up to 0.01 Å, which gained 0.02 eV, and the defect's structures were given the same moves beforehand. The valence-band top and the gap of 4.14 eV are DD-RSH-CAM's by our DFT code for the crystal's own cell, whose atoms were relaxed likewise, but on a k-mesh and with its symmetry kept. That widened the gap by 0.02 eV. DD-RSH-CAM's share of exact exchange falls from 100% at short range to 24% at long range, which is the inverse of the crystal's electronic permittivity, and is half way between at 0.3 Å.", "At each structure's end our DFT code searched for a lower electronic state, with the net spin free. The atoms were held in that search, so it can miss a state that is lower only once they have moved. For the states that count it found none more than 0.03 eV lower.", "With r²SCAN, VASP also relaxed the states that are stable or nearly so in a larger supercell, of 144 atoms whose images lie 13.5 Å apart, and corrected them likewise. That changed their energies by +0.06 eV at +1, +0.03 eV at 0, +0.02 eV at −1 and +0.11 eV at −2. DD-RSH-CAM wasn't run in that cell, and its energies at those charges are given the same changes. Any other charge takes the change of the nearest one that was repeated.", "As the Fermi level rises through the gap, the defect's charge goes from +1 to 0, then −1, then −2. (+1/0) lies 1.46 eV above the valence-band top and 2.68 eV below the conduction-band bottom. (0/−1) lies 1.85 eV above the valence-band top and 2.29 eV below the conduction-band bottom. (−1/−2) lies 3.46 eV above the valence-band top and 0.69 eV below the conduction-band bottom.", "Counting from the valence-band top, the study from r²SCAN's energies, in HSE06's gap of 2.9 eV, has (+1/0) at 1.20 eV; (0/−1) at 1.82 eV. That puts (+1/0) 1.65 eV and (0/−1) 1.04 eV below HSE06's conduction-band bottom.", "At a charge of −2, with one unpaired electron and 63% of the atoms' spin on one Ag, it has 6 O at 2.13 to 2.32 Å, where Sn had 6 O at 2.06 Å. At a charge of −1, with two unpaired electrons and 45% of the atoms' spin on one Ag, it has 6 O at 2.14 Å, where Sn had 6 O at 2.06 Å. At a charge of 0, with one unpaired electron and 81% of the atoms' spin on one Ag and two O, it has 6 O at 2.01 to 2.17 Å, where Sn had 6 O at 2.06 Å. At a charge of +1, it has 6 O at 2.00 Å, where Sn had 6 O at 2.06 Å.", "The defect's own relaxation in DD-RSH-CAM gained 0.03 eV at +1, 0.02 eV at 0, 0.01 eV at −1, 0.03 eV at −2 and 0.31 eV at −3.", "At a charge of 0 the defect can capture an electron from the conduction-band bottom, which frees 2.29 eV. The atoms then move, by 1.4 amu^½ Å in mass-weighted distance, and give 1.02 eV to phonons, so the emission peaks at 1.27 eV. Of that relaxation, 0.33 eV is the correction for the cell's size, mostly for the ions' polarisation beyond it. The motion and its forces are only those within the cell. By the forces that set off that motion, the phonons' mean energy is 76 meV, and so the Huang–Rhys factor is 13. That makes the band 0.66 eV wide at half its height in the cold, and 0.69 eV at 300 K. The two states' parabolas cross 0.39 eV up, which is the classical barrier to capture without light. Any error in DD-RSH-CAM's gap passes into these energies. Stiff modes rule the phonons' mean energy, so the Huang–Rhys factor is a lower bound. This isn't the light of a transition within Ag's own d or f shells, which wasn't calculated. This hybrid's light, as it's calculated here, wasn't checked against measurement.", "Where Ag has a partly filled d or f shell, its levels are less sure, since its starting structures and spins come from semilocal functionals, and a hybrid too can misplace such a shell.", "In our tests on oxides of Zn, Cd or main-group metals, DD-RSH-CAM's gap was usually wider than the measured one, in nine of them by 0.7 eV on average. So this gap may be too wide, and levels may lie nearer one edge or both than is given."]}, "run_times": ["HSE06 single point, with a search for lower states, in our DFT code (72 atoms): 282 s on 8 vCPUs (AMD EPYC).", "HSE06 relaxation, with a search for lower states, in our DFT code (72 atoms): 135 s on 8 vCPUs (AMD EPYC).", "HSE06 band edges of the host in our DFT code (6 atoms): 7 s on 16 vCPUs (AMD EPYC).", "HSE06 relaxation of the host's own cell in our DFT code (6 atoms): 16 s on 8 vCPUs (AMD EPYC).", "HSE06 band edges of the host in our DFT code (6 atoms): 15 s on 8 vCPUs (AMD EPYC).", "HSE06 relaxation, with a search for lower states, in our DFT code, 5 runs (72 atoms): 14 to 29 s each on one H200.", "DD-RSH-CAM single point, with a search for lower states, in our DFT code (72 atoms): 334 s on 8 vCPUs (AMD EPYC).", "DD-RSH-CAM relaxation, with a search for lower states, in our DFT code (72 atoms): 217 s on 8 vCPUs (AMD EPYC).", "DD-RSH-CAM band edges of the host in our DFT code (6 atoms): 11 s on 16 vCPUs (AMD EPYC).", "DD-RSH-CAM relaxation of the host's own cell in our DFT code (6 atoms): 16 s on 8 vCPUs (AMD EPYC).", "DD-RSH-CAM band edges of the host in our DFT code (6 atoms): 15 s on 8 vCPUs (AMD EPYC).", "DD-RSH-CAM relaxation, with a search for lower states, in our DFT code, 5 runs (72 atoms): 24 to 86 s each on one H200.", "HSE06 single point, with a search for lower states, in our DFT code (72 atoms): 15 s on one H200.", "DD-RSH-CAM single point, with a search for lower states, in our DFT code (72 atoms): 22 s on one H200.", "HSE06 single point of a reference in our DFT code, 2 runs (1 to 2 atoms): 16 to 22 s each on 8 vCPUs (AMD EPYC).", "r²SCAN single point, with a search for lower states, in our DFT code, 4 runs (72 atoms): 32 to 93 s each on 8 vCPUs (AMD EPYC).", "r²SCAN single point of a reference in our DFT code, 2 runs (1 to 2 atoms): 3 to 4 s each on 8 vCPUs (AMD EPYC).", "G₀W₀ of the host in our DFT code (6 atoms): 6 s on 16 vCPUs (AMD EPYC).", "G₀W₀ of a doped supercell in our DFT code (72 atoms): 80 s on 16 vCPUs (AMD EPYC)."]}